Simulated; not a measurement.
{"formula": "LiCoMnO4", "space_group": "Imma", "property": "Bader charges", "method": {"name": "r²SCAN+U (U = 2.3 eV on Co and 1.7 eV on Mn), with Bader's analysis of the density", "program": "our DFT code", "known_error": "In our tests on over 100 crystals, our DFT code's and VASP's mean charges of an element differed by 0.01 e in the median, and by about 0.3 e at most, in perchlorates, where our DFT code's match a calculation with all the electrons."}, "notes": ["A Bader charge is not an oxidation state: in a salt it's usually smaller, and in an alloy it also counts how the atoms share the space.", "Our own script averages the atoms' charges, and gives any maximum of the density on a bond between two like atoms of a non-metal or metalloid to those atoms.", "The remaining notes are on the crystal's structure and ground state.", "In our tests on oxides, the gap in r²SCAN with a U missed measured ones by 0.5 eV on average, and was about as often too wide as too narrow.", "r²SCAN+U can choose the wrong magnetic order, or give one to a crystal that really has none."], "caution": "The crystal's structure or ground state is in some doubt; see the notes after the results.", "values": {"mean_charges_e": {"Li": 0.9, "Co": 1.5, "Mn": 2.0, "O": -1.1}, "mean_basin_volumes_Å3": {"Li": 3.0, "Co": 7.2, "Mn": 6.6, "O": 12.0}}, "structure": {"cell": {"a": 5.684, "b": 5.709, "c": 7.999}, "sites": [["Li", "4e", 0, 0.25, 0.6286], ["Co", "4c", 0.25, 0.25, 0.25], ["Mn", "4a", 0, 0, 0], ["O", "8h", 0, 0.0269, 0.236], ["O", "8i", 0.2231, 0.25, 0.0105]], "relaxed_in": "r²SCAN+U (U = 2.3 eV on Co and 1.7 eV on Mn)", "starting_structure": "a calculated one from the Open Quantum Materials Database"}, "ground_state": {"method": "r²SCAN+U", "program": "our DFT code", "energy_above_hull_meV_per_atom": 0, "magnetic_order": "antiferromagnetic"}, "notes_on_the_results": {"notes": ["The remaining notes are on the crystal's structure and ground state.", "The crystal's relaxation began in space group C2/c with 14 atoms in the primitive cell, and ended within 0.03 Å of the higher symmetry of space group Imma.", "Learned potentials relaxed some other structures of this formula and put them higher, and DFT didn't calculate them, so one may still be lower."]}, "run_times": {"this_property": ["Our DFT code, r²SCAN+U single point with Bader charges (28 atoms, 150 k-points, spin-polarised): 60 s on 16 vCPUs (Intel Xeon)."]}}